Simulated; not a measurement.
{"formula": "LaRuGe2Si", "space_group": "I4mm", "property": "plasma frequency and Fermi velocity", "method": {"name": "r²SCAN", "program": "The DFT code and BoltzTraP2 26.3.1", "known_error": "In our tests on 28 metals, its plasma frequencies missed the measured ones by 13% in the median and were mostly too high, most of all in the magnets Fe and FeSn, at 1.7 and 2.6 times the measured."}, "notes": ["BoltzTraP2 interpolated the bands from 180 irreducible k-points. The sums over the Fermi surface are at 300 K, without spin–orbit coupling. The plasma frequency is Drude's, unscreened. All electrons are taken to have one mean free path λ, which isn't calculated. Correlations that make electrons heavier are left out."], "values": {"plasma_frequency_eV": 4.24, "rms_fermi_velocity_1e5_m_per_s": 6.0, "resistivity_times_mean_free_path_1e-16_ohm_m2": 17.5, "lowest_plasma_frequency_eV": 3.75, "highest_plasma_frequency_eV": 5.07, "resistivity_times_mean_free_path_along_best_axis_1e-16_ohm_m2": 12.4, "resistivity_times_mean_free_path_along_worst_axis_1e-16_ohm_m2": 21.9}, "structure": {"cell": {"a": 4.405, "c": 9.967}, "sites": [["La", "2a", 0, 0, 0], ["Ru", "2a", 0, 0, 0.3471], ["Ge", "4b", 0, 0.5, 0.2394], ["Si", "2a", 0, 0, 0.577]], "relaxed_in": "r²SCAN", "starting_structure": "a calculated one from the Open Quantum Materials Database"}, "ground_state": {"method": "r²SCAN", "program": "dft", "energy_above_hull_meV_per_atom": 66, "magnetic_order": "none"}, "notes_on_the_results": {"notes": ["The plasma frequency is 3.75 eV in the ab plane and 5.07 along c, with a root mean square of 4.24. On their own k-mesh, these sums have 0.37 states per eV and atom at the Fermi level.", "The resistivity times λ is 21.9 × 10⁻¹⁶ Ω m² in the ab plane and 12.4 along c, with a harmonic mean of 17.5."]}, "run_times": {"this_property": ["r²SCAN single point with band energies, 3 runs (5 atoms, 512 k-points): from 12 s (bands at 89 k-points) to 27 s (bands at 320 k-points) on 4 vCPUs (AMD EPYC), summing to 54 s.", "BoltzTraP2, band interpolation and Boltzmann transport, 2 runs (5 atoms, 3 bands): 6 s (89 irreducible k-points) and 7 s (180 irreducible k-points) on 4 vCPUs (AMD EPYC).", "Together these used 4.5 vCPU-minutes."]}}